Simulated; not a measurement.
{"formula": "Na3PmEr2S6", "space_group": "C2/m", "property": "band gap", "method": {"name": "HSE06, without phonons or spin–orbit coupling", "program": "our DFT code", "known_error": "In our tests on six semiconductors with 4f electrons in the core, HSE06's gap was narrower than the measured one, mostly an edge of absorption, by 0.35 eV on average and by up to 0.6."}, "notes": ["HSE06's band edges were sought on its k-mesh, at points where the ground state's bands lie at or near their edges, and where its own levels pointed to a narrower gap. So a place that symmetry doesn't fix is usually taken from those bands, and is only rough.", "Real 4f levels can lie within the gap, and absorb light below it.", "Coordinates of k are in the reciprocal axes of the conventional cell.", "The remaining notes are on the crystal's structure and ground state.", "Pm and Er are calculated as trivalent, with their 4f electrons held in the core, so those moments and levels are left out. Their PAW files are pslibrary's, regenerated with an added f projector that was set by agreement with VASP."], "values": {"band_gap_eV": 3.19, "gap_type": "indirect", "valence_top_at": "Γ", "conduction_bottom_at": "zone-boundary point k = (0, 1, 0)", "least_direct_gap_eV": 3.56, "least_direct_gap_at": "near k = (0, 0.85, 0)"}, "structure": {"cell": {"a": 6.904, "b": 11.958, "c": 7.01, "beta": 109.2}, "sites": [["Na", "2a", 0, 0, 0], ["Na", "4g", 0, 0.3339, 0], ["Pm", "2d", 0, 0.5, 0.5], ["Er", "4h", 0, 0.1668, 0.5], ["S", "4i", 0.2337, 0, 0.7293], ["S", "8j", 0.2477, 0.3287, 0.7284]], "relaxed_in": "r²SCAN", "starting_structure": "a calculated one from the Alexandria database"}, "ground_state": {"method": "r²SCAN", "program": "our DFT code", "energy_above_hull_meV_per_atom": 4, "band_gap_eV": 2.65, "magnetic_order_without_4f_moments": "none"}, "run_times": {"this_property": ["Our DFT code, HSE06 single point with band energies (12 atoms, 36 k-points, bands at 4 k-points): 2.1 min on 16 vCPUs (Intel Xeon)."]}}